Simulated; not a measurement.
{"formula": "Cs2Rb3CuSb2", "space_group": "R-3m", "property": "electric field gradients and quadrupole couplings", "method": {"name": "r²SCAN+rVV10", "program": "dft", "known_error": "In our tests on 74 crystals, 83 quadrupole couplings of various elements lay typically 10% from the measured ones, and within 25% four times in five, though small ones can be far off."}, "notes": ["The gradients are for atoms at rest. Vzz is the tensor's principal value of largest size. A coupling is the size of eQVzz/h, for the isotope's tabulated quadrupole moment Q (Stone, IAEA, INDC(NDS)-0833, 2021). A site's number counts its element's sites in the structure's order.", "Spin–orbit coupling is left out, which can move the gradients at and beside Sb. In our tests it moved some heavy elements' by next to nothing, and Bi's in Bi₂Se₃ by over half.", "The remaining notes are on the crystal's structure and ground state.", "The gap in r²SCAN+rVV10 is typically 20 to 30% too narrow, by our tests."], "values": {"sites": {"Cs": {"Vzz_1e21_V_per_m2": 6.93, "asymmetry": 0.0, "isotope": "133Cs", "quadrupole_coupling_size_MHz": 0.575, "highest_NQR_line_MHz": 0.123}, "Rb1": {"Vzz_1e21_V_per_m2": 0.53, "asymmetry": 0.0, "isotope": "87Rb", "quadrupole_coupling_size_MHz": 1.7, "highest_NQR_line_MHz": 0.852}, "Rb2": {"Vzz_1e21_V_per_m2": 2.37, "asymmetry": 0.0, "isotope": "87Rb", "quadrupole_coupling_size_MHz": 7.64, "highest_NQR_line_MHz": 3.82}, "Cu": {"Vzz_1e21_V_per_m2": -8.93, "asymmetry": 0.0, "Vzz_axis": "along c (towards a neighbouring Sb)", "isotope": "63Cu", "quadrupole_coupling_size_MHz": 47.5, "highest_NQR_line_MHz": 23.8}, "Sb": {"Vzz_1e21_V_per_m2": 1.59, "asymmetry": 0.0, "isotope": "121Sb", "quadrupole_coupling_size_MHz": 20.9, "highest_NQR_line_MHz": 6.28}}}, "structure": {"cell": {"a": 6.247, "c": 28.547}, "sites": [["Cs", "6c", 0, 0, 0.1423], ["Rb", "3a", 0, 0, 0], ["Rb", "6c", 0, 0, 0.2845], ["Cu", "3b", 0, 0, 0.5], ["Sb", "6c", 0, 0, 0.4127]], "relaxed_in": "r²SCAN+rVV10", "starting_structure": "a calculated one from the Open Quantum Materials Database"}, "ground_state": {"method": "r²SCAN+rVV10", "program": "dft", "energy_above_hull_meV_per_atom": 11, "magnetic_order": "none"}, "notes_on_the_results": {"notes": ["By Löwdin's projections, Cu's d orbitals hold 9.80 electrons, and dxy + dx²−y² − (dxz + dyz)/2 − dz² is +0.09, with z along the axis of Vzz. These counts move charge from anions to cations, so they compare only between sites with like neighbours, and to about 0.03 electron. A positive imbalance makes Vzz more positive, but uneven p orbitals, which aren't counted, often outweigh it."]}, "run_times": {"this_property": ["r²SCAN+rVV10 single point with electric field gradients (8 atoms, 196 k-points): 23 s on 4 vCPUs (Intel Xeon).", "r²SCAN+rVV10 single point (8 atoms, 196 k-points): 29 s on 4 vCPUs (Intel Xeon).", "Together these used 3.5 vCPU-minutes."]}}